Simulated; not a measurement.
{"formula": "HfZr2Ir3", "space_group": "Immm", "property": "relaxed structure and formation energy", "method": {"name": "r²SCAN", "program": "dft", "known_error": "On alloys and other crystals with few anions or none in our tests, it missed measured formation enthalpies by 0.05 eV per atom and volumes by 1.5% on average. Its competing phases and elements may have used one too. Put on one zero, their energies agreed within 0.13 meV per atom in nine of ten, but about one magnetic run in fifty ended in another state."}, "notes": ["A learned potential took the relaxation's first steps, and DFT finished it. No distortion of lower symmetry was looked for, except any that an order of spins or orbitals brings, so the crystal may be unstable against one.", "The values with spin–orbit coupling rest on a further run, with no atom moved. All the others leave it out.", "The hull is built from a list of measured and predicted phases of these elements, in the same method. Most of those were relaxed by a learned potential and then loosely by DFT, which in a few left the potential's cell as it was.", "In our tests the cohesive energies of 22 transition metals missed by 0.4 eV per atom on average, and a compound carries its elements' errors in proportion.", "The states at the Fermi level are averaged over about 0.1 eV.", "A label such as Ir1 counts that element's sites, in the structure's order.", "The formation energy is relative to hcp Hf, ω-Zr (lower in r²SCAN than its usual form) and fcc Ir.", "Our list of phases has no other structure of this formula, so none was compared."], "structure": {"cell": {"a": 3.233, "b": 4.433, "c": 15.149}, "sites": [["Hf", "2a", 0, 0, 0], ["Zr", "4j", 0.5, 0, 0.3252], ["Ir", "2c", 0.5, 0.5, 0], ["Ir", "4j", 0.5, 0, 0.1438]], "relaxed_in": "r²SCAN", "before_relaxation": {"source": "a calculated one from the Alexandria database", "space_group": "Immm", "cell": {"a": 3.386, "b": 4.336, "c": 15.083}, "sites": [["Hf", "2a", 0, 0, 0], ["Zr", "4j", 0.5, 0, 0.325], ["Ir", "2c", 0.5, 0.5, 0], ["Ir", "4j", 0.5, 0, 0.1424]]}}, "values": {"formation_energy_eV_per_atom": -1.014, "energy_above_hull_meV_per_atom": 0, "cohesive_energy_eV_per_atom": 7.53, "band_gap_eV": 0.0, "states_at_fermi_level_per_eV_per_atom": 0.3, "unenhanced_sommerfeld_coefficient_mJ_per_K2_per_mol_of_atoms": 0.71, "density_g_per_cm3": 14.34, "volume_Å3_per_atom": 18.09, "magnetic_order": "none", "formation_energy_with_spin_orbit_eV_per_atom": -1.006, "band_gap_with_spin_orbit_eV": 0.0, "states_at_fermi_level_with_spin_orbit_per_eV_per_atom": 0.32, "dimensions_of_bonding": 3, "is_polar": false, "nearest_neighbours_Å": {"Hf–Ir": 2.71, "Zr–Ir": 2.75}, "neighbours": {"Hf": "8 Ir (4 at 2.71 and 4 at 2.74 Å), 2 Hf at 3.23 Å and 4 Zr at 3.45 Å", "Zr": "7 Ir (1 at 2.75, 4 at 2.78 and 2 at 3.10 Å), 6 Zr (2 at 3.23 and 4 at 3.57 Å) and 2 Hf at 3.45 Å", "Ir1": "4 Hf at 2.74 Å, 4 Zr at 3.10 Å and 6 Ir (4 at 3.11 and 2 at 3.23 Å)", "Ir2": "2 Hf at 2.71 Å, 5 Zr (1 at 2.75 and 4 at 2.78 Å) and 4 Ir (2 at 3.11 and 2 at 3.23 Å)"}, "lowest_mixture_of_other_formulas": [{"formula": "HfZrIr2", "space_group": "Cmcm", "share_of_atoms": 0.667, "formation_energy_eV_per_atom": -1.036, "structure_is_from": "OQMD"}, {"formula": "ZrIr", "space_group": "Cmcm", "share_of_atoms": 0.333, "formation_energy_eV_per_atom": -0.972, "structure_is_from": "the Materials Project"}], "energy_above_that_mixture_meV_per_atom": 0}, "notes_on_the_results": {"notes": ["The relaxed crystal is itself among the listed phases, one from Alexandria.", "No lower state came from starting with parallel spins. The first, coarse run had moments, which died in the relaxation."]}, "run_times": {"relaxation_and_ground_state": ["The learned potential PET-MAD, first guess at the structure, which DFT may not use (6 atoms): 11 s on 4 vCPUs (AMD EPYC).", "r²SCAN single point, 4 runs (6 atoms): from 9 s (80 k-points, spin-polarised) to 13 s (972 k-points) on 4 vCPUs (Intel Xeon), summing to 44 s.", "r²SCAN single point (6 atoms, 336 k-points, spin-polarised, light settings): 3 s on one H100 GPU.", "r²SCAN relaxation, 2 runs (6 atoms): 20 s (336 k-points, spin-polarised, 7 steps) and 45 s (972 k-points, 5 steps) on 4 vCPUs.", "r²SCAN relaxation (6 atoms, 336 k-points, spin-polarised, 7 steps): 9 s on 16 vCPUs (AMD EPYC 9R45).", "r²SCAN single point with band energies (6 atoms, 405 k-points, bands at 340 k-points): 3 s on one H100 GPU.", "r²SCAN single point with density of states (6 atoms, 200 k-points, 1,600-point k-mesh for the density of states): 11 s on 4 vCPUs (Intel Xeon 6975P-C).", "r²SCAN+SOC single point with density of states (6 atoms, 200 k-points, 1,600-point k-mesh for the density of states): 3 s on one H100 GPU.", "Together these used 11 vCPU-minutes and 9 s of an H100."]}}